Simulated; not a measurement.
{"material": "amorphous As₄₁Ge₂₈Te₂₄Se₇", "nominal_atomic_percent": {"As": 41.0, "Ge": 28.0, "Se": 7.0, "Te": 24.0}, "how_its_cells_were_made": "A learned potential (a NEP) cooled 6 melts of about 100 atoms (starting temperature 1200 K) at 0.7 K/ps, under 0.3 GPa, and another, PET-MAD, annealed them. VASP, in r²SCAN+rVV10 without spin, then relaxed each glass's atoms and volume at 0 K. The melts were cooled under a load, which was chosen to bring six trial glasses near their measured densities. So fast a quench leaves more disorder than a real glass has, and the composition may really crystallise or unmix.", "cell": "Number 5 of 6. One cell's values scatter about the glass's.", "atoms_in_the_cell": {"As": 40, "Ge": 27, "Se": 7, "Te": 23}, "structure": {"method": "A learned potential's quench, last relaxed in r²SCAN+rVV10 by our DFT code.", "cubic_cell_side_angstrom": 14.048, "positions_angstrom": {"As": [[10.02, 5.7, 0.82], [11.26, 9.71, 11.59], [9.5, 0.87, 8.51], [2.99, 7.47, 11.28], [1.79, 6.86, 2.53], [7.59, 7.93, 1.98], [0.72, 9.75, 10.17], [10.08, 6.17, 10.45], [7.61, 1.07, 3.09], [2.32, 12.79, 8.17], [7.5, 11.9, 2.18], [1.09, 9.06, 1.5], [8.25, 6.55, 11.99], [3.87, 1.45, 10.08], [13.2, 2.95, 1.18], [13.33, 7.74, 9.76], [5.28, 11.73, 10.02], [2.18, 4.4, 11.35], [6.14, 10.54, 0.62], [2.45, 10.31, 3.25], [10.84, 4.45, 7.8], [5.53, 5.59, 9.63], [12.07, 2.22, 4.54], [4.3, 5.48, 11.82], [8.76, 5.65, 8.36], [13.07, 2.27, 12.83], [10.7, 13.81, 1.53], [11.13, 7.97, 13.35], [3.36, 2.55, 6.06], [3.9, 5.46, 7.91], [7.21, 3.91, 9.12], [10.93, 8.38, 9.56], [4.65, 3.03, 3.94], [9.85, 7.31, 2.7], [10.95, 9.25, 1.46], [8.24, 13.98, 0.98], [2.52, 8.18, 4.61], [2.61, 7.31, 8.77], [11.7, 13.91, 5.12], [3.15, 2.29, 12.26]], "Ge": [[11.7, 0.25, 13.33], [12.44, 5.32, 1.13], [10.15, 3.22, 5.76], [4.64, 9.56, 2.32], [6.09, 5.95, 2.17], [11.07, 2.1, 2.24], [4.6, 12.26, 13.94], [6.27, 1.52, 10.57], [13.58, 7.19, 7.34], [9.17, 3.82, 2.14], [2.65, 3.5, 8.99], [1.1, 0.95, 12.24], [0.86, 1.54, 3.22], [0.57, 9.0, 5.97], [1.57, 10.44, 7.93], [6.77, 7.63, 10.39], [7.68, 10.94, 9.82], [5.81, 13.48, 2.96], [11.68, 0.08, 7.61], [13.49, 11.88, 10.33], [0.78, 13.91, 9.86], [2.56, 0.56, 4.8], [13.01, 8.67, 2.69], [7.53, 3.91, 11.68], [8.38, 12.74, 8.25], [1.28, 13.17, 13.92], [9.18, 13.86, 4.72]], "Se": [[8.42, 1.53, 6.39], [12.7, 9.82, 4.74], [13.28, 1.38, 8.82], [2.62, 11.27, 13.14], [13.04, 6.26, 3.3], [4.15, 0.08, 1.24], [7.76, 8.88, 8.6]], "Te": [[11.71, 11.62, 8.43], [4.57, 12.87, 5.12], [0.24, 13.07, 2.29], [13.51, 6.81, 13.3], [5.0, 9.12, 11.66], [11.15, 6.7, 6.45], [1.36, 4.12, 5.31], [4.05, 7.25, 0.97], [6.4, 8.86, 4.14], [13.01, 12.01, 13.0], [0.78, 13.23, 6.08], [8.49, 4.7, 4.49], [10.11, 3.21, 11.55], [0.31, 4.72, 7.82], [3.99, 9.4, 7.82], [9.83, 0.37, 11.55], [8.64, 11.58, 5.95], [2.7, 3.23, 2.11], [4.97, 5.57, 4.51], [6.26, 13.12, 12.09], [5.98, 13.85, 8.35], [6.77, 3.72, 0.92], [8.88, 10.72, 12.18]]}}, "density": {"method": "The volume that VASP's r²SCAN+rVV10 gave after the learned potential's quench.", "known_error": "It was about 4% under the measured density in 32 chalcogenide glasses and films.", "g_per_cm3": 5.06}, "thermal_conductivity": {"method": "Calculated by the harmonic theory of Allen and Feldman, in r²SCAN+rVV10 without spin, by our plane-wave PAW DFT code. That relaxed the cell's atoms again at its volume, to 0.003 eV/Å, and found its force constants by perturbation theory, at 300 eV and Γ. They were interpolated to 4×4×4 wavevectors. The long-ranged forces of the Born charges are left out in this cell, where the filled and empty levels at that k-point, which may be a defect's, lie within 0.5 eV, and the levels there are smeared by 0.05 eV. A mode's diffusivity sums its couplings to the others by the heat flux, and we gave that sum's delta function a Gaussian's standard deviation of 0.44 meV, which is four spacings of the lower half of the modes. The modes have Bose–Einstein statistics, and the structure is frozen at every temperature. Anharmonicity, the long free paths of sound waves, any electrons' heat and a film's interfaces are left out.", "known_error": "It usually reads low, and it failed its check on changes. For about 35 chalcogenide glasses and films at room temperature, it gave a median of about 0.75 of the measured value, and 0.6 to 1.15 for eight in ten. Most bulk selenides read about 0.7, as did Ge₂Sb₂Te₅, the best-measured film, while one laboratory's films and two Te-rich glasses mostly read high. It followed the changes among bulk Ge–Ga–Se glasses, but among like tellurides it did worse than assuming none. Other temperatures are unchecked, and many such glasses soften or crystallise below 600 K.", "at_300_k_w_per_m_k": 0.165, "along_x_y_and_z_at_300_k_w_per_m_k": [0.184, 0.168, 0.144], "by_temperature_w_per_m_k": {"100 K": 0.149, "150 K": 0.158, "200 K": 0.162, "250 K": 0.164, "300 K": 0.165, "400 K": 0.167, "500 K": 0.167, "600 K": 0.167}}, "run_times": ["r²SCAN+rVV10 relaxation, perturbation theory and Allen–Feldman sums in our DFT code (97 atoms): 775 s on 16 vCPUs (AMD EPYC)."]}